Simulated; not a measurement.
{"formula": "CsPbPuCl6", "space_group": "C2", "property": "magnetic ground state among collinear orders", "method": {"name": "r²SCAN+U (U = 1 eV on Pu)", "program": "dft", "known_error": "Our tests don't give its error for the magnetic order of a compound of Np or Pu, and it can choose the wrong order, or give one to a crystal that really has none."}, "notes": ["The moments are spins alone, and a site's is that within a sphere whose radius is about 0.4 of its atom's shortest bond.", "The values with spin–orbit coupling rest on a further run, with no atom moved and the spins started along c. All the others leave it out. A small change in an actinide's spin doesn't show that the coupling matters little.", "The crystal's structure is within 0.1 Å of space group P312.", "The moments on plutonium are the spins alone, without the orbital moment, which opposes the spin and is usually as large or larger. The real moments on plutonium, and their order, may be quite different, or they may vanish. With five 5f electrons plutonium's real moment is about 1 μB at most, and with six it is zero, so a larger spin here doesn't mean a larger real moment.", "With spin–orbit coupling a gap in r²SCAN+U is usually too narrow, so it needn't be nearer the real one than the gap without."], "caution": "Some of these results are doubtful; see the notes after them.", "structure": {"cell": {"a": 7.443, "b": 12.913, "c": 7.409, "beta": 90.25}, "sites": [["Cs", "2a", 0, 0, 0], ["Pb", "2b", 0, 0.3333, 0.5], ["Pu", "2b", 0, 0.6662, 0.5], ["Cl", "4c", 0.1298, 0.5089, 0.2919], ["Cl", "4c", 0.1738, 0.8084, 0.2896], ["Cl", "4c", 0.1972, 0.1854, 0.2864]], "relaxed_in": "r²SCAN+U (U = 1 eV on Pu)", "starting_structure": "a calculated one from the Alexandria database"}, "values": {"magnetic_order": "ferromagnetic", "kind_of_order_is_decided_in_this_method": false, "net_moment_μB_per_formula_unit": 5.0, "magnetisation_T": 0.16, "site_moments_μB": {"Pu": 4.72}, "with_spin_orbit": {"sizes_of_spin_moments_μB": {"Pu": 4.56}, "net_spin_moment_μB_per_formula_unit": 4.85}, "without_it_on_the_same_k_points": {"sizes_of_spin_moments_μB": {"Pu": 4.72}, "net_spin_moment_μB_per_formula_unit": 5.0}, "list_of_orders": [{"order": "parallel spins", "energy_meV_per_magnetic_atom": 0}, {"order": "spins opposed in all of the Pu–Pu pairs at 7.41 Å and none at 7.45 Å", "energy_meV_per_magnetic_atom": 0.2}, {"order": "spins opposed in none of the Pu–Pu pairs at 7.41 Å and 2/3 at 7.45 Å", "energy_meV_per_magnetic_atom": 0.2}, {"order": "spins opposed in all of the Pu–Pu pairs at 7.41 Å and 2/3 at 7.45 Å", "energy_meV_per_magnetic_atom": 0.2}]}, "ground_state": {"method": "r²SCAN+U", "program": "dft", "energy_above_hull_meV_per_atom": 22}, "notes_on_the_results": {"notes": ["By their coarse meshes of k-points, the list's energies can be several meV off.", "The magnetic order is undecided, since the lowest states are too close to rank with confidence. One of them has opposed spins and no net moment, and the values are for another. The spins lie 7.4 Å or more apart and hardly couple, so they would be paramagnetic at all but the lowest temperatures.", "This is the lowest state found from six collinear starts. The list's distances and energies, per Pu, are from rougher runs with fewer k-points, on the structure relaxed from parallel spins. With the two compared states relaxed and with the full k-points, the best other state lies within 0.1 meV per Pu of it.", "The electrons with a U may settle in several states, and this is the lowest that a search found in this cell. The orbitals with a U have less symmetry than the starting structure, and the atoms were free to follow. An order of f orbitals can distort a crystal far more here than it really does.", "The starting and relaxed structures are both distorted forms of one more symmetric crystal, but about different axes of it. The given structure, and any values by direction, are those of one domain of that distortion. A mixture of domains, or warmth, could average the distortion out."]}}